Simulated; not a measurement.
{"formula": "Li4RhZrO6", "space_group": "C2", "property": "magnetic ground state among collinear orders", "method": {"name": "r²SCAN", "program": "dft", "known_error": "On insulators without a U in our tests, it told rightly whether a magnet has a net moment or is an antiferromagnet in 124 of 135, missed measured ordered moments by 0.4 μB on average, and gave an order to 9 of 22 that really have none. Its competing phases and elements may have used any of our builds. Put on one zero, their energies agreed within 0.13 meV per atom in nine of ten, but about one magnetic run in fifty ended in another state."}, "notes": ["The moments are spins alone, and a site's is that within a sphere whose radius is about 0.4 of its atom's shortest bond. That holds only a third to three quarters of a 4d or 5d ion's spin.", "A label such as O1 counts that element's sites, in the structure's order."], "caution": "Some of these results are doubtful; see the notes after them.", "values": {"magnetic_order": "ferromagnetic", "kind_of_order_is_decided_in_this_method": false, "net_moment_μB_per_formula_unit": 1.0, "magnetisation_T": 0.1, "site_moments_μB": {"Rh": 0.53, "O1": [0.07, 0.0], "O2": 0.08, "O3": [0.09, 0.0]}, "list_of_orders_from_another_structure_or_filling": [{"order": "spins opposed in none of the Rh–Rh pairs at 5.16 Å, 2/3 at 5.19 Å and all at 6.04 Å", "energy_meV_per_magnetic_atom": -6.7}, {"order": "spins opposed in all of the Rh–Rh pairs at 5.16 Å, 2/3 at 5.19 Å and none at 6.04 Å", "energy_meV_per_magnetic_atom": -2.6}, {"order": "spins opposed in all of the Rh–Rh pairs at 5.16 Å, none at 5.19 Å and all at 6.04 Å", "energy_meV_per_magnetic_atom": -1.0}, {"order": "parallel spins", "energy_meV_per_magnetic_atom": 0}]}, "structure": {"cell": {"a": 5.175, "b": 8.994, "c": 5.169, "beta": 108.62}, "sites": [["Li", "2a", 0, 0, 0], ["Li", "2a", 0, 0.3129, 0], ["Li", "2a", 0, 0.6856, 0], ["Li", "2b", 0, 0.1617, 0.5], ["Rh", "2b", 0, 0.8282, 0.5], ["Zr", "2b", 0, 0.4989, 0.5], ["O", "4c", 0.235, 0.6673, 0.744], ["O", "4c", 0.2417, 0.8319, 0.2666], ["O", "4c", 0.2401, 0.9861, 0.7359]], "relaxed_in": "r²SCAN", "starting_structure": "a calculated one from the Open Quantum Materials Database"}, "ground_state": {"method": "r²SCAN", "program": "dft", "energy_above_hull_meV_per_atom": 29}, "notes_on_the_results": {"notes": ["By their coarse meshes of k-points, the list's energies can be several meV off.", "The runs in the list of orders had another structure, spin state or filling of the orbitals than the ground state, so their energies don't measure the coupling of its spins.", "The magnetic order is undecided, since an order that lay near or below parallel spins in rougher runs has no final run on this structure. The values are for the lowest that has one.", "This is the lowest state found from ten collinear starts. The list's distances and energies, per Rh, are from rougher runs with fewer k-points, on the structure to which parallel spins first relaxed. With the two compared states relaxed and with the full k-points, the best other state lies 2.1 meV per Rh higher. The list leaves out further states, from 0.0 up. In the list, the state at 0 is a metal.", "Parallel spins gain 56 meV per Rh by a distortion that changes the crystal's symmetry, to which an opposed order led.", "A distortion to a lower symmetry strains the crystal by up to 0.3% and shifts atoms by up to 0.05 Å, which is averaged out in the structure that is given. Before that averaging, Rh has 6 O at 1.98 to 2.08 Å.", "Another order, which lay 2.6 meV per Rh below parallel spins in the rougher runs, has no final run on this state's structure. So their lead may be smaller.", "Without a U, the gap in r²SCAN of a compound with moments on an open d shell can be several times too narrow.", "The ground state leaves out spin–orbit coupling, which is strong on Rh, and can change or remove the moments, and with them the order and any gap."]}}